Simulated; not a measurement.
{"step": "Ir(C2H4)* → Ir* + C2H4*", "face": "Ir(211)", "about": "Part of a network of reactions for the thermal atomic layer deposition of Ir on itself. The slab was cut from the crystal at rev-vdW-DF2's lattice (a = 3.859 Å), and is 8.5 Å thick, with its lowest 50% of atoms held. It has (111) terraces three atoms wide, between (100) steps. In rev-vdW-DF2's tests of this slab with Cl, CO and an adatom, a finer k-mesh than the energies' moved an energy of adsorption by up to 0.008 eV (0.4%), a wider cell (where the site was the same) by 0.009 eV (0.5%), and more held layers by 0.02 eV (1.2%), where the percentages are of those energies' mean size.", "method": "Plane-wave PAW DFT in our DFT code. rev-vdW-DF2 made the structures and vibrations, from starts that learned potentials proposed, and r²SCAN+rVV10, optB88-vdW and RPBE are single points on those structures. optB88-vdW is close kin to rev-vdW-DF2, so their agreement shows little, and RPBE has no dispersion, so it binds large fragments too weakly. A star marks what is adsorbed. Each fragment is alone in its cell on a clean face, where a film that grows is crowded and rough. Energies are electronic, with no zero-point energy unless they say so. The slab is Ir72, with its lowest 36 atoms held, in a cell of 1.09 nm² by 25 Å, with a dipole correction. Its k-mesh is 2×2 shifted for structures and 3×3 shifted for energies, which are extrapolated from a Gaussian smearing of 0.2 eV. Each energy had a search for lower electronic states. rev-vdW-DF2's also tested for a magnet, and the other methods have spin only where it found one. Wavenumbers are with the slab held still, so by the reduced mass the stretch of a bond to one of its atoms is too low, by up to about half where that atom is much the lighter. Reactants and products are each at their lowest found, and apart, from runs that aren't among those timed here. Atoms count as bonded within 1.22 times the sum of their covalent radii plus 0.1 Å, and hollows of different stacking aren't told apart.", "search": "The learned potential PET-MAD began 32 scans, and refined the lowest, which it also tried at 24 other places. Another learned potential climbed from 32 copies of the lowest tops. DFT tried 3 of the lowest paths, and a lower one may exist. Moves between sites and conformers are taken to be faster than the step. One calculator jumped between all these structures, which is the likely cause of any warning on its trajectory's energy.", "known_errors": ["Against 15 barriers of small molecules on Ru, Rh, Ir and NiAl, derived from measurements (three are those of functionals that match molecular beams, one of them RPBE), the mean absolute error was 0.41 eV (46% of the mean size) in rev-vdW-DF2, 0.50 (55%) in r²SCAN+rVV10, 0.35 (39%) in optB88-vdW and 0.16 (18%) in RPBE. On average rev-vdW-DF2 put the 7 from the gas 0.56 eV (77%) too low, the 5 splittings on the surface 0.29 eV (31%) too low and the 3 recombinations 0.28 eV (22%) too high. In rev-vdW-DF2, 29 differences between them of over 0.2 eV (0.87 on average) were 58% off, and 86% had the right sign. So rev-vdW-DF2 missed our pass mark (0.2 eV and 25%, with differences under 50% off and 85% right in sign). RPBE met it. Trends between faces are barely tested. No measured case had a halogen, a precursor or a large ligand, or was on Mo or a silicide.", "In all 26 whole reactions that were checked against tabulated enthalpies (of metal halides, carbonyls and RuO₄), all four methods put the way from the gaseous precursor to the film too far uphill, by a mean 1.6 to 1.9 eV a molecule (47% to 57% of the mean size). Their spread doesn't show this error, and how it's shared among the steps is unknown.", "A random 162 steps were searched again on PET-MAD alone, about three times as hard and from another seed. In rev-vdW-DF2 its top was over 0.1 eV lower (about 14% of a typical barrier) in 24, and that much higher in 11. Only 10 of the lower ones were converged saddles that lead to the products, and those were at most 0.5 eV lower.", "As a test of the program alone, VASP made r²SCAN+rVV10 single points on the same structures for 1099 steps of smaller fragments without spin. Its barriers differed from our DFT code's by a mean 0.004 eV (0.6% of their mean size), and by at most 0.03."], "outcome": "The top is a saddle that was converged on DFT's forces, with a negative curvature along its mode. DFT relaxations from its two sides gave the structures before and after it. Those could stop at 0.05 eV/Å, so either may be a shelf and no true minimum.", "top_above_the_reactants_eV": {"rev-vdW-DF2": 0.67, "r²SCAN+rVV10": 0.67, "optB88-vdW": 0.67, "RPBE": 0.84, "range": "0.17 eV, 24% of their mean size (0.00 eV without RPBE)"}, "reaction_energy_eV": {"rev-vdW-DF2": 0.06, "r²SCAN+rVV10": 0.06, "optB88-vdW": 0.07, "RPBE": 0.22, "range": "0.16 eV, 156% of their mean size (0.01 eV without RPBE)", "signs": "agree"}, "rates": {"about": "By transition-state theory, at kT/h over the highest in free energy of the top and the two sides, with no tunnelling, diffusion or count of equivalent paths. Where two fragments meet, a constant is per site, and is to be multiplied by both coverages. The adsorbate's atoms vibrate harmonically on a rigid slab, with imaginary modes and those under 50 cm⁻¹ raised to that, which understates the entropy of what is loosely bound.", "°C": [200, 300, 400], "forward": {"rev-vdW-DF2_zero_point_change_to_the_top_eV": -0.02, "rev-vdW-DF2_prefactor_over_the_top_at_300_°C_per_s": "1.6e+12", "log10_rate_constant_per_s": {"rev-vdW-DF2": [5.2, 6.5, 7.3], "r²SCAN+rVV10": [5.3, 6.5, 7.3], "optB88-vdW": [5.2, 6.5, 7.3], "RPBE": [3.5, 5.0, 6.1], "range": [1.8, 1.5, 1.2], "range_without_RPBE": [0.1, 0.0, 0.0]}}, "backward": {"rev-vdW-DF2_zero_point_change_to_the_top_eV": 0.01, "rev-vdW-DF2_prefactor_over_the_top_at_300_°C_per_s": "4.7e+12", "log10_rate_constant_per_s": {"rev-vdW-DF2": [6.0, 7.2, 8.0], "r²SCAN+rVV10": [6.1, 7.3, 8.1], "optB88-vdW": [6.1, 7.3, 8.1], "RPBE": [6.0, 7.1, 8.0], "range": [0.1, 0.2, 0.1], "range_without_RPBE": [0.1, 0.1, 0.1]}}}, "in_rev-vdW-DF2": {"apart": {"Ir(C2H4)*": "Ir to 5 Ir", "Ir*": "Ir to 5 Ir", "C2H4*": "C to 1 Ir (×2)"}, "along_the_path": {"before": {"eV_against_the_top_on_the_structures_mesh": -0.13, "parting_Ir1–C2_Å": 2.26, "bonded": "Ir to 5 Ir; C to 1 Ir (×2)"}, "top": {"eV_against_the_top_on_the_structures_mesh": 0.0, "parting_Ir1–C2_Å": 3.08, "bonded": "Ir to 5 Ir; C to 1 Ir (×2)"}, "after": {"eV_against_the_top_on_the_structures_mesh": -0.22, "parting_Ir1–C2_Å": 3.56, "bonded": "Ir to 5 Ir; C to 2 Ir; H to 1 Ir; C to 1 Ir"}}, "at_the_top": {"bonds_to_the_slab_Å": {"Ir1–Ir(s)": [2.51, 2.56, 2.6, 2.65, 2.69], "C2–Ir(s)": [2.18], "C5–Ir(s)": [2.17]}, "own_bonds_Å": {"C2–H3": 1.1, "C2–H4": 1.1, "C2–C5": 1.42, "C5–H6": 1.09, "C5–H7": 1.09}, "bader_charge_e": -0.08, "bader_charges_e": {"Ir1": -0.05, "C2": -0.11, "H3": 0.04, "H4": 0.02, "C5": -0.08, "H6": 0.05, "H7": 0.05}, "work_function_eV": {"clean": 5.53, "with_it": 4.95}, "d_band_centre_of_the_bonded_atoms_when_clean_eV": -2.1, "largest_move_of_a_slab_atom_Å": 0.18, "wavenumbers_cm-1": "95i 88 106 109 120 153 350 454 688 770 837 928 953 1155 1167 1391 1453 2920 2984 3030 3115", "structure_Å": "Ir1 0.00 0.00 0.71; C2 -2.69 0.00 2.21; H3 -3.51 0.73 2.30; H4 -1.74 0.36 2.62; C5 -2.98 -1.40 2.20; H6 -4.02 -1.73 2.26; H7 -2.24 -2.10 2.58; Ir(s) -1.04 1.05 -1.38; Ir(s) 1.15 -0.74 -1.39; Ir(s) 1.43 1.84 -0.62; Ir(s) -0.31 -2.48 0.03; Ir(s) -2.48 -0.76 0.18"}}, "run_times": ["a search for a fragment's poses with the learned potential PET-MAD (79 atoms): 850 s on 16 vCPUs (Intel Xeon).", "a search for a step's saddles with the learned potential PET-MAD (79 atoms): 1,516 s on 16 vCPUs (Intel Xeon).", "rev-vdW-DF2 search for a saddle and its ends in our DFT code, with the learned potential PET-MAD choosing the steps, 2 runs (79 atoms): 629 to 1,199 s each on 16 vCPUs (AMD EPYC, Intel Xeon).", "rev-vdW-DF2 relaxation of a slab in our DFT code (72 atoms): 37 s on 16 vCPUs (AMD EPYC).", "rev-vdW-DF2 single point on a slab in our DFT code, with a search for lower electronic states, 3 runs (72 to 79 atoms): 23 to 762 s each on 16 vCPUs (AMD EPYC, Intel Xeon).", "r²SCAN+rVV10 single point on a slab in our DFT code, with a search for lower electronic states, 2 runs (72 to 79 atoms): 120 to 288 s each on 16 vCPUs (AMD EPYC).", "optB88-vdW single point on a slab in our DFT code, with a search for lower electronic states, 2 runs (72 to 79 atoms): 48 to 118 s each on 16 vCPUs (AMD EPYC, Intel Xeon).", "RPBE single point on a slab in our DFT code, with a search for lower electronic states, 2 runs (72 to 79 atoms): 37 to 65 s each on 16 vCPUs (AMD EPYC).", "searches for saddles and their ends with a learned potential, and not DFT (79 atoms): 31 s on one shared H100.", "rev-vdW-DF2 force constants of an adsorbate by finite differences in our DFT code, 2 runs (79 atoms): 396 to 1,083 s each on 16 vCPUs (AMD EPYC, Intel Xeon)."]}